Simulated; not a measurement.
{"formula": "CsMnNpCl6", "space_group": "Imma", "property": "magnetic ground state among collinear orders", "method": {"name": "r²SCAN+U (U = 1.7 eV on Mn and 1 eV on Np)", "program": "dft", "known_error": "On oxides and halides with a U in our tests, it told rightly whether a magnet has a net moment or is an antiferromagnet in 158 of 184, missed measured ordered moments by 0.3 μB on average, and gave an order to 10 of 11 that really have none."}, "notes": ["The moments are spins alone, and a site's is that within a sphere whose radius is about 0.4 of its atom's shortest bond.", "The values with spin–orbit coupling rest on a further run, with no atom moved and the spins started along c. All the others leave it out. A small change in an actinide's spin doesn't show that the coupling matters little.", "The moments on neptunium are the spins alone, without the orbital moment, which opposes the spin and is usually as large or larger. The real moments on neptunium, and their order, may be quite different, or they may vanish.", "In our tests on five chlorides and bromides, the gap in r²SCAN with a U was up to 1.5 eV too narrow.", "With spin–orbit coupling a gap in r²SCAN+U is usually too narrow, so it needn't be nearer the real one than the gap without."], "caution": "Some of these results are doubtful; see the notes after them.", "values": {"magnetic_order": "antiferromagnetic", "kind_of_order_is_decided_in_this_method": true, "net_moment_μB_per_formula_unit": 0.0, "site_moments_μB": {"Mn": [4.41, -4.41], "Np": [3.71, -3.71]}, "with_spin_orbit": {"sizes_of_spin_moments_μB": {"Mn": 4.41, "Np": 3.58}}, "without_it_on_the_same_k_points": {"sizes_of_spin_moments_μB": {"Mn": 4.41, "Np": 3.71}}, "list_of_orders": [{"order": "the ground state's order (spins opposed in all of the Mn–Mn pairs at 4.73 Å, half of the Mn–Np pairs at 4.86 Å and none of the Np–Np pairs at 5.00 Å)", "energy_meV_per_magnetic_atom": -7.8}, {"order": "spins opposed in all of the Mn–Mn pairs at 4.73 Å, half of the Mn–Np pairs at 4.86 Å and all of the Np–Np pairs at 5.00 Å", "energy_meV_per_magnetic_atom": -7.3}, {"order": "spins opposed in half of the Mn–Mn pairs at 4.73 Å, 1/4 of the Mn–Np pairs at 4.86 Å and half of the Np–Np pairs at 5.00 Å", "energy_meV_per_magnetic_atom": -3.5}, {"order": "parallel spins", "energy_meV_per_magnetic_atom": 0}, {"order": "Mn opposed to Np (spins opposed in none of the Mn–Mn pairs at 4.73 Å, all of the Mn–Np pairs at 4.86 Å and none of the Np–Np pairs at 5.00 Å)", "energy_meV_per_magnetic_atom": 1.8}]}, "structure": {"cell": {"a": 9.446, "b": 10.004, "c": 13.713}, "sites": [["Cs", "4e", 0, 0.25, 0.5385], ["Mn", "4c", 0.25, 0.25, 0.25], ["Np", "4a", 0, 0, 0], ["Cl", "4e", 0, 0.25, 0.2885], ["Cl", "4e", 0, 0.25, 0.9106], ["Cl", "16j", 0.2253, 0.0668, 0.1175]], "relaxed_in": "r²SCAN+U (U = 1.7 eV on Mn and 1 eV on Np)", "starting_structure": "a calculated one from the Alexandria database"}, "ground_state": {"method": "r²SCAN+U", "program": "dft", "energy_above_hull_meV_per_atom": 92}, "notes_on_the_results": {"notes": ["By their coarse meshes of k-points, the list's energies can be several meV off.", "Spins are opposed in all of the Mn–Mn pairs at 4.72 Å and in half of the Mn–Np pairs at 4.86 Å. The spins form (100) layers 2.4 Å apart, two up and two down. The pairs that Cl bridges at over 140° are Mn–Cl–Mn at 4.72 Å (155°), all opposed.", "This is the lowest state found from eight collinear starts. The list's distances and energies, per Mn or Np atom, are from rougher runs with fewer k-points, on the structure relaxed from parallel spins. With the two compared states relaxed and with the full k-points, this state lies 7.9 meV per Mn or Np atom below parallel spins. The list leaves out further states, from −2.9 up.", "The electrons with a U may settle in several states, and this is the lowest that a search found in this cell.", "The ground state's band edges weren't searched for again with spin–orbit coupling, so its gap with that may be too wide."]}}